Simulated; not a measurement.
{"film": "amorphous In–Zn oxide (In:Zn = 1:1)", "defect": "one added H", "method": "Plane-wave PAW DFT in VASP 6.6.1, with the potentials In_d, Ga_d_GW, Zn, O and H, at 450 eV, in a periodic amorphous cell of about 72 metal atoms, made self-consistent at the one k-point (¼, ¼, ¼). Each run begins with a rough one in PBEsol, which in a charged cell gives a BRMIX warning, as it starts from neutral atoms. Every run is a single point at a structure that r²SCAN relaxed in our DFT code, in a cell that a learned potential had quenched. A defect's structure is a minimum from a search about one site. It needn't be the lowest there, nor its charge the stable one. The cell has one defect for about 100 O, and a uniform background cancels any charge. Its O are matched to the perfect film's by the least movement, which also names any vacant site, and a distance from the defect is from the nearest of that site and its H. r²SCAN and LAK are meta-GGAs, and HSE06 is a screened hybrid. A quadrupole coupling, as NMR sees it, is C_Q = eQV_zz/h, where V_zz is the largest principal value in size of the electric field gradient at the nucleus, with the atoms at rest and no spin. η is that tensor's asymmetry, from 0 to 1, and near 1 the sign of C_Q means little. Q is 2.85783 for ²H, −25.58 for ¹⁷O, 772 for ¹¹⁵In, 107 for ⁷¹Ga and 122 for ⁶⁷Zn, in mb (Pyykkö, Mol. Phys. 116, 1328, 2018), the last good to 8%. The cores are frozen, so their polarisation is left out. The atoms described are any H, any hydroxyl's O, the nearest metal to any H on metal and, where electrons are trapped, the nearby metal or pair of metals whose spheres gain most s electrons in r²SCAN. Beside an H, those must also match the metals that hold the electrons in our DFT code. If that leaves no O or no metal, the most changed one is added, which is that within 4 Å whose 1s level the defect moves most, up or down. In, Ga and Zn count as bonded to O within 2.65, 2.35 and 2.5 Å, and to H within 2.45, 2.2 and 2.25, and H to O within 1.3.", "film's_making": "The film is modelled by 7 cubic, periodic and stoichiometric cells of 162 atoms, with no surface and no hydrogen of their own. A learned potential cooled each from a melt, at 10 K/ps from 1,900 to 700 K, at no pressure. 5 more of this film's cells were dropped for beginning to crystallise. r²SCAN relaxed the cells to zero pressure, though a cube keeps a shear stress of about 1 GPa, and aged them: it put a vacancy (neutral, and +2) or a proton at each O, or a hydride beside each metal atom, relaxed, undid that and relaxed again, and kept any form that was over 0.04 eV lower with no O–O or metal–metal bond. A wider search can still find lower ones. A sputtered or ALD film isn't made so, and its structure may differ.", "known_errors": "Against PySCF's r²SCAN with all electrons in 11 small molecules, the gradients at In, Ga and Zn were on average 10 to 12% too small with the usual potentials, and 2 to 4% with semicore ones, which free the next s and p shells. With either they were about 4% too small at O, and 3% too large at H. In four cells of amorphous InGaZnO₄, semicore potentials raised In's by 10%, Ga's by 9% and Zn's by 4%. No value here is corrected for that. In five defects' cells with the usual potentials, a cutoff of 600 eV or four k-points moved an element's in r²SCAN by under 1% on average. No larger cell was tried, and no second code has repeated a film.", "lab_check": "Against seven measured couplings of Zn, Ga and O in crystalline oxides and hydroxides, r²SCAN's median miss was 20%, which misses our bar of 15%, LAK's 20% and HSE06's 18%. r²SCAN's were 20 to 26% too small at three Ga, 43% at the one Zn, and up to 17% too large at three O. With semicore potentials, which we tried afterwards, its median miss was 18%. We found none at In or H, or in a film.", "series": "Quadrupole couplings: added H atoms in amorphous In–Zn oxide (In:Zn = 1:1)", "cell": {"name": "cell 2, site 108", "atoms_with_no_defect": "In36 Zn36 O90", "side_Å": 12.77, "film's_density_g/cm³": 6.32}, "charge": "+1", "hydrogen_is": "a hydroxyl", "atoms_within_4_Å_of_the_defect_or_described_below,_by_their_numbers_in_this_cell,_xyz_in_Å": "H 162: 0.00 0.00 0.00; O 154: 0.89 0.40 0.06; O 108: -1.53 -0.78 -1.15; Zn 42: 0.81 1.17 -1.83; O 72: -1.70 0.60 1.67; Zn 40: 2.27 -0.98 0.24; In 29: -2.31 -1.18 0.77; Zn 70: -1.20 2.30 0.91; O 106: -0.28 2.59 -0.96; O 90: 1.08 -2.28 -1.19; In 34: 1.50 1.37 2.00; Zn 44: 0.35 -3.10 0.36; O 94: -1.00 -2.51 1.78; O 119: 0.47 -0.03 -3.32; O 76: 1.82 -2.42 1.43; In 18: -0.21 -2.00 -2.81; O 77: 0.64 -0.03 3.43; O 150: 0.44 3.16 1.72; O 138: 3.28 0.38 1.56; In 16: -3.11 0.17 -2.09", "about_this_form": ["The film doesn't go back once this defect is undone, so its changes include a lasting rearrangement."], "nuclei": [{"nucleus": "²H of atom 162", "is": "a hydroxyl's H", "neighbours_(and_how_many_O_each_metal_has)": "nearest O at 0.976 and 2.06 Å; its O has Zn at 1.96 Å (5 O), Zn at 2.05 Å (4 O), In at 2.25 Å (5 O)", "C_Q_MHz": {"r²SCAN": 0.265, "LAK": 0.264, "HSE06": 0.266}, "η": {"r²SCAN": 0.02, "LAK": 0.02, "HSE06": 0.03}}, {"nucleus": "¹⁷O of atom 154", "is": "a hydroxyl's O", "neighbours_(and_how_many_O_each_metal_has)": "Zn at 1.96 Å (5 O), Zn at 2.05 Å (4 O), In at 2.25 Å (5 O); H at 0.976 Å", "from_the_defect_Å": 0.98, "in_the_perfect_film": "Zn at 1.95 Å (5 O), Zn at 2.02 Å (4 O), In at 2.16 Å (4 O), In at 2.17 Å (5 O)", "moved_from_there_Å": 0.25, "in_the_perfect_film_in_r²SCAN": {"C_Q_MHz": 1.77, "η": 0.52}, "C_Q_MHz": {"r²SCAN": -5.54, "LAK": -5.87, "HSE06": -5.58}, "η": {"r²SCAN": 0.47, "LAK": 0.44, "HSE06": 0.47}}, {"nucleus": "⁶⁷Zn of atom 44", "is": "the most changed metal within 4 Å", "neighbours": "O at 1.90, 1.93, 1.94 and 2.05 Å; nearest metal Zn at 2.81 Å", "from_the_defect_Å": 3.14, "in_the_perfect_film": "O at 1.90, 1.90, 1.91 and 2.16 Å; nearest metal Zn at 2.84 Å", "moved_from_there_Å": 0.38, "in_the_perfect_film_in_r²SCAN": {"C_Q_MHz": 34.9, "η": 0.57}, "C_Q_MHz": {"r²SCAN": 26.8, "LAK": 27.3, "HSE06": 27.3}, "η": {"r²SCAN": 0.58, "LAK": 0.58, "HSE06": 0.61}}], "other_atoms_within_4_Å": {"columns": "the atom (and its neighbours), its distance from the defect in Å, C_Q in MHz in the perfect film in r²SCAN, the same here in r²SCAN, LAK and HSE06, and η here in r²SCAN", "rows": ["O 108 (In3) 2.07 6.07 5.13 4.79 5.43 0.23", "Zn 42 (4 O) 2.32 20.0 24.4 24.9 24.8 0.50", "O 72 (In2Zn) 2.46 4.46 5.26 4.90 5.50 0.55", "Zn 40 (5 O) 2.48 17.2 17.2 17.4 17.7 0.63", "In 29 (5 O, was 4 O) 2.70 283 -126 -125 -135 0.96", "Zn 70 (4 O) 2.75 -21.6 -21.8 -22.1 -23.0 0.72", "O 106 (In2Zn2) 2.78 -1.51 -1.57 -1.44 -1.72 0.76", "O 90 (In2Zn2) 2.79 2.73 2.96 2.78 3.08 0.42", "In 34 (5 O) 2.85 182 -231 -230 -246 0.75", "O 94 (In2Zn2) 3.24 -3.27 1.37 1.31 -1.59 1.00", "O 119 (InZn3) 3.35 2.16 -1.78 -1.73 -1.78 0.78", "O 76 (In2Zn2) 3.35 1.43 2.18 2.07 2.28 0.74", "In 18 (6 O) 3.46 173 274 273 287 0.41", "O 77 (In4) 3.49 -0.75 -0.80 -0.76 -0.85 0.61", "O 150 (In3Zn) 3.63 2.38 2.52 2.41 2.67 0.72", "O 138 (InZn3) 3.65 -1.10 -1.45 -1.34 -1.63 0.31", "In 16 (5 O) 3.75 -276 250 248 264 0.77"]}, "run_times": ["r²SCAN ground state, with core levels and field gradients, in VASP, 2 runs (162 to 163 atoms): 631 to 1,083 s each on 16 vCPUs (AMD EPYC).", "LAK ground state, with core levels and field gradients, in VASP (163 atoms): 798 s on 16 vCPUs (Intel Xeon).", "HSE06 ground state, with core levels and field gradients, in VASP (163 atoms): 3,931 s on 16 vCPUs (AMD EPYC)."]}